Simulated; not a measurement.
{"formula": "YRuGe2", "space_group": "P2_1/m", "property": "electric field gradients and quadrupole couplings", "method": {"name": "r²SCAN", "program": "dft", "known_error": "In our tests on 74 crystals, 83 quadrupole couplings of various elements lay typically 10% from the measured ones, and within 25% four times in five, though small ones can be far off."}, "notes": ["The gradients are for atoms at rest. Vzz is the tensor's principal value of largest size. A coupling is the size of eQVzz/h, for the isotope's tabulated quadrupole moment Q (Stone, IAEA, INDC(NDS)-0833, 2021). A site's number counts its element's sites in the structure's order."], "caution": "Some of these results are doubtful; see the notes after them.", "structure": {"cell": {"a": 4.431, "b": 4.32, "c": 8.279, "beta": 103.26}, "sites": [["Y", "2e", 0.1151, 0.25, 0.2082], ["Ru", "2e", 0.3855, 0.25, 0.6155], ["Ge", "2e", 0.4474, 0.25, 0.91], ["Ge", "2e", 0.8217, 0.25, 0.4981]], "relaxed_in": "r²SCAN", "starting_structure": "a calculated one from the Alexandria database"}, "values": {"sites": {"Y": {"Vzz_1e21_V_per_m2": -2.5, "asymmetry": 0.53}, "Ru": {"Vzz_1e21_V_per_m2": -4.24, "asymmetry": 0.31, "isotope": "101Ru", "quadrupole_coupling_size_MHz": 47.2, "highest_NQR_line_MHz": 13.9}, "Ge1": {"Vzz_1e21_V_per_m2": -11.6, "asymmetry": 0.73, "Vzz_axis": "at 17° to its shortest bond (to Ru)", "isotope": "73Ge", "quadrupole_coupling_size_MHz": 55.0, "highest_NQR_line_MHz": 8.77}, "Ge2": {"Vzz_1e21_V_per_m2": -6.72, "asymmetry": 0.3, "Vzz_axis": "at 29° to its shortest bond (to Ru)", "isotope": "73Ge", "quadrupole_coupling_size_MHz": 31.9, "highest_NQR_line_MHz": 5.27}}}, "ground_state": {"method": "r²SCAN", "program": "dft", "energy_above_hull_meV_per_atom": 55, "magnetic_order": "none"}, "notes_on_the_results": {"notes": ["By Löwdin's projections, Ge1's p orbital along the axis of Vzz holds 1.06 electrons, and the two across it 0.95 each on average; Ge2's p orbital along the axis of Vzz holds 0.96 electrons, and the two across it 0.93 each on average. These counts move charge from anions to cations, so they compare only between sites with like neighbours, and to about 0.03 electron. In our tests an imbalance of under 0.2 electron followed the gradient poorly.", "At Y and Ru, a coarser mesh of k-points may change the gradient by up to a quarter, or by 0.04 × 10²¹ V/m² where it is small."]}, "run_times": {"this_property": ["r²SCAN single point with electric field gradients, 2 runs (8 atoms): 15 s (1,232 k-points) and 23 s (2,560 k-points) on 16 vCPUs (AMD EPYC).", "r²SCAN single point (8 atoms, 594 k-points): 10 s on 16 vCPUs (AMD EPYC).", "Together these used 13 vCPU-minutes."]}}